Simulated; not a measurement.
{"material": "amorphous Mg₀.₆B₀.₄O₁.₂ on Si", "family": "amorphous insulators on silicon, germanium and other cubic channels", "design": {"channel": "Si", "host": "Mg", "guest": "B", "share": 0.4, "nitrogen": 0}, "what": "one periodic stack of amorphous Mg₀.₆B₀.₄O₁.₂ and Si(001), with two interfaces", "formula": "Mg39B26O94Si88", "method": "A stack is periodic, with two abrupt interfaces on Si(001), and has no native oxide, interlayer, hydrogen or fixed charge. The insulator has just enough extra anions to take the electrons of the faces' cut bonds. The insulator was melted and quenched between the faces by the learned potential PET-MAD, with every mass set to 25 u, under restraints that keep the channel whole, its back bonds free of anions, the anions apart and the film unpolarised. Then r²SCAN relaxed it for up to about eight steps at one k-point, with the channel's inner planes held, and lined up the two sides by the potentials at their atoms. The insulator's edges are medians over 6 cells of the glass alone, which PET-MAD quenched and r²SCAN relaxed. They are from PBE0 with 1/ε∞ of exact exchange, in one snapshot of PET-MAD's zero-point and 300 K vibrations. The channel's edges are HSE06's at r²SCAN's lattice, with the valence edge raised as spin–orbit coupling raises r²SCAN's. The code is our DFT code, but for the channel's lattice and spin–orbit shift and the glass's ε∞, which are VASP's.", "check_against_measurements": {"summary": "This method failed its check, against internal photoemission from one group on 12 channels and photoemission from seven groups on silicon. Between channels, a change in the insulator's conduction edge over the channel's valence edge was 0.68 eV off (root mean square), where 0.5 was allowed and predicting no change gives 0.70. A change of insulator was 0.69 eV off for electrons, against 0.64, and 0.87 for holes, against 0.92. Without silica, both were about twice as far off as predicting no change. Against internal photoemission, the conduction edges of insulators other than silica lay 0.5 eV too low on silicon, on average, and 0.5 eV too high on germanium. Barriers for holes were 0.7 eV too high on average, and Al₂O₃'s and HfO₂'s on silicon 0.9 to 2.3 eV too high. Nine of the alloy channels weren't compared, SiGe among them. The channel's gap, which the barrier for electrons subtracts, is unchecked, as are the density, the permittivity and the bonds.", "properties": {}}, "caveats": ["The potential feels no long-range field, and it sets where the ions near the interface end up, and so the interface's dipole. Melting eight pairs again in r²SCAN moved their mean barriers by up to 0.7 eV, and the standard errors leave that out.", "A stack has a gap if r²SCAN gives it over 0.3 eV at its one k-point. The others are averaged in, and the mean is unsound if they are the majority.", "By our own rule, a cell is partly crystallised if its cations' strongest Bragg peak is over half a perfect crystal's. Glassy ones have 0.15 to 0.4 of it, and some lie between.", "The hybrid's gaps of these glasses can miss those of real films by about 2 eV either way. Silica's is 9.9 eV against a measured 8.9 (Afanas'ev and Stesmans, 2000)."], "against_photoemission": "This very pair wasn't compared. In the check's MgO on Si, the insulator's conduction edge over the channel's valence edge is 0.80 eV below one group's measured value, and the barrier for holes is 0.31 eV above what follows from that group's gap of the insulator. This design may miss by another amount.", "this_stack": {"electron_barrier_ev": 1.121, "hole_barrier_ev": 5.265, "r2scan_gap_at_one_k_point_ev": 1.111}, "mean_of_all_stacks": {"electron_barrier_ev": 1.931, "hole_barrier_ev": 4.452, "percent_with_a_gap": 100.0}, "partly_crystallised": false, "strongest_bragg_peak_of_the_cations": 0.156, "mean_atom_of_the_channel_faces": {"bonds_to_insulator_anions": 2.062, "bonds_to_insulator_cations": 0.0, "bonds_along_the_face": 0.0, "share_with_under_four_bonds": 0.0}, "largest_force_left_ev_angstrom": 0.099, "quench_ps": 14.4, "structure_from_learned_potential": {"lattice_angstrom": [[10.88, 0.0, 0.0], [0.0, 10.88, 0.0], [0.0, 0.0, 31.748]], "sites_fractional": [["Si", 0.0187, 0.0333, 0.4263], ["Si", 0.2229, 0.2429, 0.424], ["Si", 0.0164, 0.5223, 0.4286], ["Si", 0.2218, 0.73, 0.4291], ["Si", 0.5036, 0.0403, 0.4322], ["Si", 0.7365, 0.2252, 0.4324], ["Si", 0.5379, 0.5022, 0.4381], ["Si", 0.7335, 0.7242, 0.4374], ["Si", 0.1162, 0.3817, 0.3831], ["Si", 0.3711, 0.1341, 0.3833], ["Si", 0.1214, 0.8769, 0.3862], ["Si", 0.3792, 0.6157, 0.3935], ["Si", 0.6359, 0.3745, 0.3881], ["Si", 0.8701, 0.1256, 0.3841], ["Si", 0.6189, 0.8751, 0.3951], ["Si", 0.8696, 0.6292, 0.3877], ["Si", 0.9949, 0.2513, 0.3417], ["Si", 0.2501, 0.999, 0.3427], ["Si", 0.9966, 0.7513, 0.3435], ["Si", 0.2549, 0.5018, 0.3443], ["Si", 0.504, 0.2563, 0.3431], ["Si", 0.7441, 0.9925, 0.3451], ["Si", 0.4978, 0.7496, 0.3477], ["Si", 0.7529, 0.5007, 0.3434], ["Si", 0.125, 0.125, 0.2999], ["Si", 0.375, 0.375, 0.2999], ["Si", 0.125, 0.625, 0.2999], ["Si", 0.375, 0.875, 0.2999], ["Si", 0.625, 0.125, 0.2999], ["Si", 0.875, 0.375, 0.2999], ["Si", 0.625, 0.625, 0.2999], ["Si", 0.875, 0.875, 0.2999], ["Si", 0.0, 0.0, 0.257], ["Si", 0.25, 0.25, 0.257], ["Si", 0.0, 0.5, 0.257], ["Si", 0.25, 0.75, 0.257], ["Si", 0.5, 0.0, 0.257], ["Si", 0.75, 0.25, 0.257], ["Si", 0.5, 0.5, 0.257], ["Si", 0.75, 0.75, 0.257], ["Si", 0.125, 0.375, 0.2142], ["Si", 0.375, 0.125, 0.2142], ["Si", 0.125, 0.875, 0.2142], ["Si", 0.375, 0.625, 0.2142], ["Si", 0.625, 0.375, 0.2142], ["Si", 0.875, 0.125, 0.2142], ["Si", 0.625, 0.875, 0.2142], ["Si", 0.875, 0.625, 0.2142], ["Si", 0.0, 0.25, 0.1713], ["Si", 0.25, 0.0, 0.1713], ["Si", 0.0, 0.75, 0.1713], ["Si", 0.25, 0.5, 0.1713], ["Si", 0.5, 0.25, 0.1713], ["Si", 0.75, 0.0, 0.1713], ["Si", 0.5, 0.75, 0.1713], ["Si", 0.75, 0.5, 0.1713], ["Si", 0.125, 0.125, 0.1285], ["Si", 0.375, 0.375, 0.1285], ["Si", 0.125, 0.625, 0.1285], ["Si", 0.375, 0.875, 0.1285], ["Si", 0.625, 0.125, 0.1285], ["Si", 0.875, 0.375, 0.1285], ["Si", 0.625, 0.625, 0.1285], ["Si", 0.875, 0.875, 0.1285], ["Si", 0.0058, 0.9965, 0.0855], ["Si", 0.2388, 0.2571, 0.0856], ["Si", 0.0012, 0.4983, 0.0845], ["Si", 0.2545, 0.7437, 0.0844], ["Si", 0.5002, 0.0023, 0.0871], ["Si", 0.7501, 0.2518, 0.0846], ["Si", 0.5035, 0.5002, 0.0843], ["Si", 0.7495, 0.7505, 0.0869], ["Si", 0.1197, 0.3799, 0.0372], ["Si", 0.3693, 0.1296, 0.0483], ["Si", 0.1281, 0.866, 0.0415], ["Si", 0.3887, 0.6305, 0.0395], ["Si", 0.6278, 0.3753, 0.0395], ["Si", 0.8826, 0.1279, 0.0449], ["Si", 0.6303, 0.8819, 0.0455], ["Si", 0.8699, 0.6211, 0.0447], ["Si", 0.998, 0.2392, 0.9952], ["Si", 0.2875, 0.9738, 0.0069], ["Si", 0.971, 0.7611, 0.002], ["Si", 0.2822, 0.48, 0.9998], ["Si", 0.474, 0.2622, 0.0039], ["Si", 0.775, 0.9857, 0.0042], ["Si", 0.5159, 0.7733, 0.997], ["Si", 0.7282, 0.53, 0.998], ["Mg", 0.8917, 0.61, 0.9121], ["O", 0.7335, 0.6657, 0.7412], ["Mg", 0.3933, 0.9056, 0.9197], ["Mg", 0.7852, 0.3346, 0.9174], ["O", 0.8616, 0.2982, 0.7613], ["O", 0.6142, 0.3792, 0.823], ["O", 0.1364, 0.3905, 0.775], ["O", 0.6342, 0.6599, 0.6459], ["B", 0.6119, 0.9953, 0.597], ["O", 0.5886, 0.9039, 0.6965], ["O", 0.5157, 0.94, 0.5762], ["O", 0.9296, 0.0263, 0.6504], ["O", 0.549, 0.6206, 0.7803], ["Mg", 0.18, 0.2851, 0.6453], ["Mg", 0.566, 0.1793, 0.7428], ["O", 0.8484, 0.4571, 0.5351], ["B", 0.9366, 0.4052, 0.5093], ["Mg", 0.8412, 0.5732, 0.5849], ["O", 0.692, 0.1303, 0.826], ["B", 0.554, 0.1589, 0.9256], ["O", 0.9935, 0.7152, 0.9539], ["O", 0.3169, 0.9113, 0.861], ["Mg", 0.4021, 0.6868, 0.7521], ["Mg", 0.3184, 0.0553, 0.6707], ["Mg", 0.6588, 0.4526, 0.5283], ["O", 0.3059, 0.5314, 0.7726], ["Mg", 0.9503, 0.303, 0.5854], ["O", 0.9065, 0.4428, 0.622], ["Mg", 0.2262, 0.7068, 0.5265], ["O", 0.0596, 0.1656, 0.6104], ["O", 0.9676, 0.4599, 0.4717], ["Mg", 0.7546, 0.987, 0.6808], ["O", 0.9527, 0.0014, 0.4703], ["O", 0.7348, 0.7068, 0.8131], ["Mg", 0.1214, 0.1684, 0.7511], ["Mg", 0.5011, 0.7855, 0.6598], ["O", 0.0222, 0.8215, 0.7559], ["B", 0.3092, 0.6351, 0.9348], ["O", 0.6081, 0.3121, 0.5644], ["O", 0.7554, 0.7165, 0.8897], ["B", 0.6971, 0.7524, 0.8529], ["O", 0.7805, 0.4431, 0.8645], ["B", 0.072, 0.9345, 0.5574], ["O", 0.9105, 0.2551, 0.954], ["O", 0.2503, 0.0022, 0.9553], ["O", 0.3052, 0.3624, 0.6899], ["O", 0.4972, 0.7293, 0.5971], ["O", 0.0349, 0.5942, 0.8757], ["O", 0.0111, 0.3092, 0.5248], ["Mg", 0.5416, 0.2211, 0.8498], ["O", 0.5459, 0.8103, 0.9454], ["B", 0.098, 0.7828, 0.786], ["O", 0.6563, 0.9174, 0.7667], ["O", 0.5127, 0.168, 0.9664], ["O", 0.2764, 0.3131, 0.4649], ["Mg", 0.0201, 0.6942, 0.7077], ["O", 0.8036, 0.1983, 0.5685], ["O", 0.4637, 0.1055, 0.7972], ["O", 0.6613, 0.5912, 0.5736], ["O", 0.1634, 0.3802, 0.593], ["Mg", 0.7945, 0.3032, 0.8196], ["Mg", 0.018, 0.9588, 0.7046], ["Mg", 0.8664, 0.8939, 0.6037], ["O", 0.0826, 0.9451, 0.6065], ["Mg", 0.4494, 0.229, 0.5881], ["Mg", 0.9826, 0.4217, 0.7356], ["Mg", 0.7868, 0.6815, 0.6761], ["O", 0.4761, 0.3453, 0.741], ["O", 0.3649, 0.2673, 0.8328], ["B", 0.8491, 0.1824, 0.7405], ["B", 0.6678, 0.66, 0.7772], ["O", 0.625, 0.6372, 0.9875], ["O", 0.3364, 0.2405, 0.5414], ["O", 0.9006, 0.7195, 0.6161], ["B", 0.6831, 0.2156, 0.5744], ["O", 0.2053, 0.848, 0.7981], ["Mg", 0.8149, 0.8218, 0.7581], ["Mg", 0.2166, 0.1389, 0.5736], ["O", 0.2443, 0.1261, 0.7927], ["O", 0.3458, 0.6878, 0.6913], ["O", 0.1463, 0.779, 0.6744], ["Mg", 0.3039, 0.9451, 0.5044], ["B", 0.6039, 0.655, 0.6041], ["B", 0.0759, 0.6792, 0.8506], ["O", 0.2796, 0.7531, 0.9325], ["Mg", 0.3025, 0.9788, 0.7613], ["Mg", 0.8913, 0.0865, 0.9209], ["O", 0.4265, 0.0451, 0.4764], ["O", 0.866, 0.8382, 0.6987], ["O", 0.8063, 0.7647, 0.4784], ["B", 0.9528, 0.4522, 0.6612], ["O", 0.0715, 0.6747, 0.8068], ["B", 0.0221, 0.0513, 0.6228], ["Mg", 0.9371, 0.8516, 0.5028], ["O", 0.1302, 0.7917, 0.8652], ["B", 0.4584, 0.8264, 0.5714], ["O", 0.0493, 0.9991, 0.9286], ["O", 0.1823, 0.5867, 0.6188], ["B", 0.7805, 0.105, 0.8563], ["Mg", 0.5806, 0.9734, 0.8191], ["Mg", 0.8991, 0.1346, 0.5137], ["Mg", 0.6644, 0.9233, 0.9116], ["B", 0.226, 0.8545, 0.8434], ["Mg", 0.2465, 0.5365, 0.6761], ["B", 0.1338, 0.0574, 0.952], ["O", 0.7816, 0.5002, 0.9502], ["O", 0.5233, 0.056, 0.9018], ["O", 0.2029, 0.5368, 0.5444], ["O", 0.6038, 0.8347, 0.8568], ["O", 0.401, 0.8846, 0.9965], ["Mg", 0.2507, 0.4046, 0.8251], ["Mg", 0.615, 0.6504, 0.9254], ["B", 0.5636, 0.8948, 0.7383], ["O", 0.874, 0.8739, 0.9986], ["Mg", 0.433, 0.249, 0.489], ["O", 0.8015, 0.2482, 0.4767], ["Mg", 0.0826, 0.7473, 0.6121], ["O", 0.6337, 0.6148, 0.4513], ["Mg", 0.1133, 0.8223, 0.9264], ["O", 0.6987, 0.9384, 0.6199], ["O", 0.0812, 0.8003, 0.5481], ["O", 0.2578, 0.7952, 0.4731], ["B", 0.1831, 0.5028, 0.5858], ["O", 0.1163, 0.1545, 0.9783], ["O", 0.4232, 0.5953, 0.917], ["O", 0.3777, 0.3679, 0.987], ["O", 0.3605, 0.817, 0.547], ["O", 0.1179, 0.6262, 0.4448], ["O", 0.7464, 0.0279, 0.9563], ["O", 0.5265, 0.4211, 0.4819], ["O", 0.8531, 0.203, 0.8696], ["O", 0.9528, 0.1091, 0.7398], ["O", 0.132, 0.5588, 0.7273], ["O", 0.3124, 0.168, 0.6244], ["Mg", 0.4785, 0.4569, 0.7893], ["O", 0.9146, 0.5462, 0.6897], ["B", 0.273, 0.7867, 0.6748], ["O", 0.6052, 0.1238, 0.5949], ["O", 0.4171, 0.1702, 0.7059], ["O", 0.1286, 0.1319, 0.4389], ["B", 0.1942, 0.4951, 0.7574], ["O", 0.7394, 0.1432, 0.7229], ["O", 0.1867, 0.0342, 0.7147], ["B", 0.4522, 0.5374, 0.8797], ["O", 0.0352, 0.3674, 0.6782], ["O", 0.1618, 0.0085, 0.5371], ["B", 0.3965, 0.2966, 0.7109], ["O", 0.3786, 0.5025, 0.8494], ["O", 0.3405, 0.8799, 0.6586], ["O", 0.938, 0.969, 0.551], ["Mg", 0.2028, 0.3592, 0.5219], ["B", 0.3534, 0.1666, 0.8076], ["O", 0.4448, 0.8664, 0.7533], ["O", 0.5819, 0.5286, 0.878], ["O", 0.6156, 0.2548, 0.9069], ["O", 0.6077, 0.1473, 0.4439], ["O", 0.7963, 0.9954, 0.8751], ["B", 0.6605, 0.453, 0.8547], ["O", 0.2408, 0.5469, 0.9553]]}, "structure_after_r2scan": {"lattice_angstrom": [[10.88, 0.0, 0.0], [0.0, 10.88, 0.0], [0.0, 0.0, 31.748]], "sites_fractional": [["Si", 0.0204, 0.0314, 0.4246], ["Si", 0.2241, 0.2406, 0.4219], ["Si", 0.017, 0.5197, 0.4268], ["Si", 0.2222, 0.7276, 0.427], ["Si", 0.5051, 0.0385, 0.4303], ["Si", 0.7356, 0.2263, 0.4308], ["Si", 0.5367, 0.503, 0.4361], ["Si", 0.7332, 0.7234, 0.4355], ["Si", 0.1167, 0.3801, 0.382], ["Si", 0.3725, 0.1322, 0.3822], ["Si", 0.1222, 0.8751, 0.3853], ["Si", 0.3791, 0.6146, 0.3927], ["Si", 0.6353, 0.3751, 0.3873], ["Si", 0.8699, 0.1243, 0.3837], ["Si", 0.62, 0.8747, 0.3946], ["Si", 0.8693, 0.6275, 0.3871], ["Si", 0.9941, 0.2501, 0.3412], ["Si", 0.25, 0.9984, 0.3421], ["Si", 0.9964, 0.7499, 0.3429], ["Si", 0.2546, 0.5015, 0.3435], ["Si", 0.5043, 0.2556, 0.3425], ["Si", 0.7441, 0.9923, 0.3445], ["Si", 0.4985, 0.749, 0.3471], ["Si", 0.7527, 0.5003, 0.3426], ["Si", 0.125, 0.125, 0.2999], ["Si", 0.375, 0.375, 0.2999], ["Si", 0.125, 0.625, 0.2999], ["Si", 0.375, 0.875, 0.2999], ["Si", 0.625, 0.125, 0.2999], ["Si", 0.875, 0.375, 0.2999], ["Si", 0.625, 0.625, 0.2999], ["Si", 0.875, 0.875, 0.2999], ["Si", 0.0, 0.0, 0.257], ["Si", 0.25, 0.25, 0.257], ["Si", 0.0, 0.5, 0.257], ["Si", 0.25, 0.75, 0.257], ["Si", 0.5, 0.0, 0.257], ["Si", 0.75, 0.25, 0.257], ["Si", 0.5, 0.5, 0.257], ["Si", 0.75, 0.75, 0.257], ["Si", 0.125, 0.375, 0.2142], ["Si", 0.375, 0.125, 0.2142], ["Si", 0.125, 0.875, 0.2142], ["Si", 0.375, 0.625, 0.2142], ["Si", 0.625, 0.375, 0.2142], ["Si", 0.875, 0.125, 0.2142], ["Si", 0.625, 0.875, 0.2142], ["Si", 0.875, 0.625, 0.2142], ["Si", 0.0, 0.25, 0.1713], ["Si", 0.25, 0.0, 0.1713], ["Si", 0.0, 0.75, 0.1713], ["Si", 0.25, 0.5, 0.1713], ["Si", 0.5, 0.25, 0.1713], ["Si", 0.75, 0.0, 0.1713], ["Si", 0.5, 0.75, 0.1713], ["Si", 0.75, 0.5, 0.1713], ["Si", 0.125, 0.125, 0.1285], ["Si", 0.375, 0.375, 0.1285], ["Si", 0.125, 0.625, 0.1285], ["Si", 0.375, 0.875, 0.1285], ["Si", 0.625, 0.125, 0.1285], ["Si", 0.875, 0.375, 0.1285], ["Si", 0.625, 0.625, 0.1285], ["Si", 0.875, 0.875, 0.1285], ["Si", 0.0054, 0.9964, 0.0851], ["Si", 0.2399, 0.2551, 0.0851], ["Si", 0.0016, 0.4979, 0.0844], ["Si", 0.2545, 0.7436, 0.0839], ["Si", 0.5001, 0.0017, 0.0869], ["Si", 0.7513, 0.2505, 0.0844], ["Si", 0.5038, 0.4998, 0.0838], ["Si", 0.7498, 0.7509, 0.0867], ["Si", 0.1195, 0.3785, 0.0366], ["Si", 0.3697, 0.1273, 0.0468], ["Si", 0.1274, 0.866, 0.0405], ["Si", 0.3883, 0.6298, 0.0385], ["Si", 0.6282, 0.3727, 0.0388], ["Si", 0.8812, 0.1253, 0.0436], ["Si", 0.6295, 0.8814, 0.0448], ["Si", 0.8715, 0.622, 0.0443], ["Si", 0.9985, 0.2366, 0.9947], ["Si", 0.2893, 0.9702, 0.0054], ["Si", 0.9699, 0.7621, 0.0009], ["Si", 0.2825, 0.4773, 0.9995], ["Si", 0.4738, 0.2606, 0.0027], ["Si", 0.7733, 0.9838, 0.0028], ["Si", 0.5181, 0.7706, 0.996], ["Si", 0.7286, 0.5296, 0.9987], ["Mg", 0.8954, 0.6104, 0.9132], ["O", 0.7352, 0.6549, 0.7399], ["Mg", 0.3954, 0.8992, 0.9202], ["Mg", 0.785, 0.3355, 0.9185], ["O", 0.8607, 0.2913, 0.7595], ["O", 0.6173, 0.3724, 0.8216], ["O", 0.1364, 0.378, 0.7726], ["O", 0.6343, 0.6488, 0.6446], ["B", 0.6139, 0.9868, 0.5952], ["O", 0.5907, 0.8927, 0.6946], ["O", 0.5179, 0.9309, 0.5745], ["O", 0.931, 0.0183, 0.6492], ["O", 0.5488, 0.608, 0.7778], ["Mg", 0.1817, 0.2742, 0.6435], ["Mg", 0.5721, 0.1725, 0.7407], ["O", 0.8512, 0.4506, 0.5334], ["B", 0.9387, 0.3986, 0.5073], ["Mg", 0.8431, 0.5652, 0.5831], ["O", 0.6979, 0.1234, 0.8242], ["B", 0.557, 0.1568, 0.9242], ["O", 0.9972, 0.7144, 0.9529], ["O", 0.3201, 0.9039, 0.86], ["Mg", 0.4011, 0.6761, 0.7515], ["Mg", 0.3225, 0.0458, 0.6681], ["Mg", 0.6621, 0.4439, 0.5254], ["O", 0.3053, 0.5193, 0.7712], ["Mg", 0.9521, 0.2947, 0.5835], ["O", 0.9072, 0.4336, 0.6203], ["Mg", 0.2271, 0.6992, 0.5241], ["O", 0.0608, 0.1566, 0.6087], ["O", 0.9728, 0.4553, 0.4706], ["Mg", 0.7577, 0.9773, 0.679], ["O", 0.9542, 0.9989, 0.4687], ["O", 0.7325, 0.696, 0.8118], ["Mg", 0.1272, 0.1672, 0.7488], ["Mg", 0.5016, 0.7743, 0.6583], ["O", 0.0257, 0.8139, 0.7546], ["B", 0.311, 0.6295, 0.9342], ["O", 0.6101, 0.3048, 0.5625], ["O", 0.7566, 0.7096, 0.8882], ["B", 0.6973, 0.7442, 0.8517], ["O", 0.7818, 0.4358, 0.8636], ["B", 0.0735, 0.9263, 0.5558], ["O", 0.9117, 0.2539, 0.9529], ["O", 0.2479, 0.9975, 0.9537], ["O", 0.3077, 0.3509, 0.6877], ["O", 0.4994, 0.7201, 0.5953], ["O", 0.0316, 0.5886, 0.8741], ["O", 0.0122, 0.3013, 0.5229], ["Mg", 0.5462, 0.2129, 0.849], ["O", 0.5507, 0.8038, 0.9436], ["B", 0.1008, 0.7762, 0.7852], ["O", 0.6553, 0.9077, 0.7651], ["O", 0.5099, 0.1676, 0.9639], ["O", 0.278, 0.311, 0.463], ["Mg", 0.0205, 0.6873, 0.7061], ["O", 0.8052, 0.1905, 0.5668], ["O", 0.4708, 0.1002, 0.7948], ["O", 0.6631, 0.5815, 0.5722], ["O", 0.1652, 0.3717, 0.5916], ["Mg", 0.7973, 0.2972, 0.8188], ["Mg", 0.0203, 0.9538, 0.704], ["Mg", 0.8688, 0.8848, 0.6015], ["O", 0.0826, 0.9359, 0.6053], ["Mg", 0.4506, 0.2207, 0.5856], ["Mg", 0.9812, 0.4141, 0.7338], ["Mg", 0.787, 0.6724, 0.6747], ["O", 0.481, 0.337, 0.7379], ["O", 0.3738, 0.2696, 0.8265], ["B", 0.8525, 0.1752, 0.739], ["B", 0.6673, 0.6485, 0.7756], ["O", 0.6233, 0.6345, 0.9875], ["O", 0.3379, 0.2349, 0.5392], ["O", 0.9021, 0.711, 0.6147], ["B", 0.6848, 0.2082, 0.5725], ["O", 0.2067, 0.8428, 0.7973], ["Mg", 0.8137, 0.8115, 0.7571], ["Mg", 0.2173, 0.1339, 0.5709], ["O", 0.2524, 0.1228, 0.789], ["O", 0.3468, 0.677, 0.69], ["O", 0.1481, 0.7692, 0.6728], ["Mg", 0.3066, 0.9389, 0.5025], ["B", 0.6053, 0.6449, 0.6025], ["B", 0.0773, 0.6729, 0.8498], ["O", 0.2827, 0.7475, 0.9308], ["Mg", 0.3023, 0.9709, 0.7593], ["Mg", 0.8904, 0.0847, 0.9208], ["O", 0.4281, 0.0402, 0.4748], ["O", 0.8673, 0.8296, 0.6978], ["O", 0.8067, 0.7621, 0.477], ["B", 0.9541, 0.4431, 0.6594], ["O", 0.0761, 0.6677, 0.8058], ["B", 0.0235, 0.0425, 0.6215], ["Mg", 0.9406, 0.847, 0.5], ["O", 0.1323, 0.785, 0.8646], ["B", 0.4593, 0.8175, 0.5699], ["O", 0.0484, 0.9977, 0.9264], ["O", 0.1844, 0.5781, 0.6173], ["B", 0.7872, 0.0979, 0.8546], ["Mg", 0.5856, 0.9682, 0.818], ["Mg", 0.9005, 0.1311, 0.5109], ["Mg", 0.6657, 0.9182, 0.9107], ["B", 0.2281, 0.8475, 0.8428], ["Mg", 0.2476, 0.5255, 0.6744], ["B", 0.132, 0.0541, 0.9509], ["O", 0.7789, 0.502, 0.9496], ["O", 0.5258, 0.0556, 0.8991], ["O", 0.2048, 0.5289, 0.5429], ["O", 0.6064, 0.8289, 0.855], ["O", 0.4033, 0.8836, 0.9917], ["Mg", 0.2505, 0.4016, 0.8243], ["Mg", 0.6196, 0.6411, 0.9255], ["B", 0.5635, 0.885, 0.7364], ["O", 0.8702, 0.8715, 0.9938], ["Mg", 0.4353, 0.2466, 0.4862], ["O", 0.8, 0.2487, 0.4758], ["Mg", 0.0844, 0.7389, 0.6103], ["O", 0.6323, 0.6152, 0.4496], ["Mg", 0.1188, 0.8221, 0.9267], ["O", 0.7015, 0.9308, 0.6179], ["O", 0.0824, 0.7921, 0.5466], ["O", 0.2594, 0.7902, 0.4716], ["B", 0.1853, 0.4942, 0.5842], ["O", 0.116, 0.1523, 0.9766], ["O", 0.4254, 0.5886, 0.9166], ["O", 0.3781, 0.3663, 0.985], ["O", 0.3617, 0.8085, 0.5455], ["O", 0.1178, 0.6243, 0.443], ["O", 0.742, 0.0281, 0.9549], ["O", 0.5265, 0.4202, 0.4801], ["O", 0.8611, 0.1953, 0.8672], ["O", 0.9586, 0.1056, 0.7383], ["O", 0.132, 0.5482, 0.7255], ["O", 0.3142, 0.1584, 0.6219], ["Mg", 0.478, 0.4426, 0.7883], ["O", 0.9159, 0.5376, 0.6877], ["B", 0.2745, 0.7762, 0.6731], ["O", 0.6067, 0.1152, 0.5925], ["O", 0.4259, 0.161, 0.7022], ["O", 0.1297, 0.1304, 0.4373], ["B", 0.1939, 0.4835, 0.7556], ["O", 0.7445, 0.1328, 0.721], ["O", 0.1896, 0.0304, 0.7121], ["B", 0.4529, 0.5317, 0.8792], ["O", 0.0364, 0.3582, 0.6765], ["O", 0.164, 0.0001, 0.5359], ["B", 0.4019, 0.2864, 0.7081], ["O", 0.3784, 0.4991, 0.8487], ["O", 0.3421, 0.8688, 0.6564], ["O", 0.9403, 0.9617, 0.5494], ["Mg", 0.2042, 0.3535, 0.519], ["B", 0.3612, 0.1645, 0.8034], ["O", 0.4439, 0.8566, 0.7506], ["O", 0.583, 0.5216, 0.8769], ["O", 0.6212, 0.2514, 0.9055], ["O", 0.6064, 0.1485, 0.4426], ["O", 0.7994, 0.9887, 0.8739], ["B", 0.6622, 0.4462, 0.8536], ["O", 0.2414, 0.542, 0.9542]]}, "definitions": "The barrier for holes is the channel's valence edge less the insulator's, and that for electrons is the insulator's conduction edge less the channel's. By our own rule, the glass's valence edge passes over one filled level for every 20 anions, which in oxides usually puts it 0.2 to 0.7 eV under the highest, and with nitrogen can put it further. Its conduction edge passes over up to as many empty levels that are spread over fewer than ten atoms.", "run_times": ["r²SCAN and HSE06 on the channel's crystal in our DFT code (8 atoms): 26 s on 16 vCPUs (Intel Xeon).", "melt, quench and vibrations of the glass with PET-MAD, 6 runs (132 atoms): 3,853 to 4,611 s each on 4 vCPUs (AMD EPYC).", "r²SCAN relaxation of the glass in our DFT code, 6 runs (132 atoms): 146 to 517 s each on 16 vCPUs (AMD EPYC, Intel Xeon).", "levels of the glass in our DFT code, once with HSE06 and twice with dielectric-dependent PBE0, 6 runs (132 atoms): 343 to 592 s each on 16 vCPUs (Intel Xeon).", "melt and quench of the insulator on the channel with PET-MAD, 10 runs (247 atoms): 493 to 1,513 s each on 16 vCPUs (AMD EPYC, Intel Xeon).", "r²SCAN relaxation of the stack in our DFT code, 10 runs (247 atoms): 98 to 249 s each on 16 vCPUs (AMD EPYC, Intel Xeon)."]}